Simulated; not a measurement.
{"film": "amorphous In–Ga–Zn oxide (In:Ga:Zn = 1:1:2)", "defect": "an oxygen vacancy", "method": "Plane-wave PAW DFT in VASP 6.6.1, with the potentials In_d, Ga_d_GW, Zn, O and H, at 450 eV, in a periodic amorphous cell of about 72 metal atoms, made self-consistent at the one k-point (¼, ¼, ¼). Each run begins with a rough one in PBEsol, which in a charged cell gives a BRMIX warning, as it starts from neutral atoms. Every run is a single point at a structure that r²SCAN relaxed in our DFT code, in a cell that a learned potential had quenched. A defect's structure is a minimum from a search about one site. It needn't be the lowest there, nor its charge the stable one. The cell has one defect for about 100 O, and a uniform background cancels any charge. Its O are matched to the perfect film's by the least movement, which also names any vacant site, and a distance from the defect is from the nearest of that site and its H. r²SCAN and LAK are meta-GGAs, and HSE06 is a screened hybrid. A shift is a core electron's binding energy, as XPS sees it, less its element's mean in the perfect cell. An initial-state shift has no hole, and is that of the depth of r²SCAN's 1s level, for the metals too. A shift with the hole comes from the cost in total energy of taking an electron from one atom's O 1s, In 3d, Ga 2p or Zn 2p shell and out of the cell, while the valence electrons relax, without spin, and the atoms and the other core electrons are held. That cost less the 1s level's depth is set against its mean over eight O, or two atoms of that metal, drawn at random from the perfect cell, and the difference is added to the initial-state shift. A defect's cell is aligned with the perfect one on the levels of the half of the atoms that lie furthest from the defect. The atoms described are any hydroxyl's O, the nearest metal to any H on metal and, where electrons are trapped, the nearby metal or pair of metals whose spheres gain most s electrons in r²SCAN. Beside an H, those must also match the metals that hold the electrons in our DFT code. If that leaves no O or no metal, the most changed one is added, which is that within 4 Å whose 1s level the defect moves most, up or down. In, Ga and Zn count as bonded to O within 2.65, 2.35 and 2.5 Å, and to H within 2.45, 2.2 and 2.25, and H to O within 1.3.", "film's_making": "The film is modelled by 8 cubic, periodic and stoichiometric cells of 162 atoms, with no surface and no hydrogen of their own. A learned potential cooled each from a melt, at 30 K/ps from 1,900 to 700 K, at no pressure. Most compositions were cooled more slowly, but those like this one then tend to crystallise. r²SCAN relaxed the cells to zero pressure, though a cube keeps a shear stress of about 1 GPa, and aged them: it put a vacancy (neutral, and +2) or a proton at each O, or a hydride beside each metal atom, relaxed, undid that and relaxed again, and kept any form that was over 0.04 eV lower with no O–O or metal–metal bond. A wider search can still find lower ones. A sputtered or ALD film isn't made so, and its structure may differ.", "known_errors": "An initial-state shift can have the wrong sign beside a defect: in our first 450 or so defects, r²SCAN's hole added 0.4 to 1.0 eV at a hydroxyl, and took 0.3 to 1.0 eV from a metal with trapped electrons, 0.2 ± 0.1 from a hydride's metal and 0.1 ± 0.2 from an O beside a vacancy. Beside a charged defect that was alone, with no free carriers, the shifts would be roughly 0.2 eV higher for each positive charge and lower for each negative one, which can be 100% of them, and that isn't added. The few drawn atoms leave the zero of the shifts with a hole unsure by about 0.04 eV, or 8% of a shift of 0.5 eV. In five defects' cells, a cutoff of 600 eV or four k-points moved r²SCAN's shifts by at most 0.01 eV, or 2% of their mean size. Between gases, such shifts were within about 5% of those of PySCF with all electrons, though each metal had only two or three gases. No larger cell was tried, and no second code has repeated a film.", "lab_check": "Against hydroxyls' measured O 1s shifts in eight crystalline hydroxides and oxyhydroxides, r²SCAN's were 14% (0.16 eV) off on average, mostly too small, which passes our bar of 25%. LAK's and HSE06's were 12% off. In amorphous InGaZnO₄, ZnGa₂O₄ and ZnAl₂O₄, seven separations of O 1s from a metal's line, less the same in that metal's own oxide, were 92% (0.23 eV) off in r²SCAN, which misses that bar, though the sources themselves scatter by 0.1 to 0.3 eV. The shifts of metal–metal bonds in GaSe and InSe had the right sign and were 33% too small, but are too few for a test. No shift at a vacancy or a hydride was checked.", "series": "XPS shifts: oxygen vacancies in amorphous In–Ga–Zn oxide (In:Ga:Zn = 1:1:2)", "cell": {"name": "cell 2, site 153", "atoms_with_no_defect": "In18 Ga18 Zn36 O90", "side_Å": 12.79, "film's_density_g/cm³": 5.67}, "charge": "0", "metals_about_the_vacant_site_in_the_perfect_film": "InGaZn2", "atoms_within_4_Å_of_the_defect_or_described_below,_by_their_numbers_in_this_cell,_xyz_in_Å": "the vacant site: 0.00 0.00 0.00; Ga 27: 1.09 1.16 0.69; Zn 40: 0.53 0.27 -1.63; In 8: -1.78 0.44 -0.04; Zn 59: 0.47 -2.30 -0.09; O 109: 1.02 -1.57 -1.98; O 97: 2.72 0.53 0.03; O 84: 1.10 0.59 2.50; O 76: -0.56 -2.29 1.69; O 74: -1.11 1.08 -2.46; O 123: -1.93 0.33 2.23; O 95: -2.60 -1.25 -0.99; O 106: 1.13 2.97 0.37; O 134: -1.97 2.60 -0.04; In 14: -0.50 -0.89 3.24; O 158: 1.50 1.80 -2.51; Zn 36: 3.14 -1.09 0.96; O 149: 2.09 -2.73 0.96; O 136: -0.97 -3.53 -0.74; Zn 47: -1.78 -2.45 -2.26; Zn 48: -0.55 3.79 0.88", "about_this_form": ["In r²SCAN this form's highest filled level lies 0.3 to 0.7 eV under the conduction edge. "], "atoms": [{"line": "O 1s of atom 109", "is": "the most changed O within 4 Å", "neighbours_(and_how_many_O_each_metal_has)": "Zn at 1.94 Å (3 O), Zn at 1.96 Å (4 O), Zn at 2.11 Å (4 O), Zn at 2.26 Å (4 O)", "from_the_defect_Å": 2.72, "in_the_perfect_film": "Zn at 1.89 Å (4 O), Zn at 1.93 Å (4 O), Zn at 2.04 Å (4 O), Zn at 2.40 Å (5 O)", "moved_from_there_Å": 0.21, "initial-state_shift_in_r²SCAN_eV": 0.22, "of_which_the_change_from_the_perfect_film_eV": 0.25, "shift_with_the_hole_eV": {"r²SCAN": -0.18, "LAK": -0.22, "HSE06": -0.23}}, {"line": "Ga 2p of atom 27", "is": "a metal with a share of the trapped electrons", "neighbours": "O at 1.84, 1.86 and 1.90 Å; nearest metal Zn at 2.55 Å", "from_the_defect_Å": 1.73, "in_the_perfect_film": "O at 1.81, 1.84, 1.87 and 1.89 Å; nearest metal Zn at 2.93 Å", "moved_from_there_Å": 0.18, "s_electrons_gained_in_r²SCAN": 0.07, "initial-state_shift_in_r²SCAN_eV": 0.05, "of_which_the_change_from_the_perfect_film_eV": 0.25, "shift_with_the_hole_eV": {"r²SCAN": -0.59, "LAK": -0.62, "HSE06": -0.62}}], "other_atoms_within_4_Å": {"columns": "the atom (and its neighbours), its distance from the defect in Å, its initial-state shift in r²SCAN, and the change in that from the perfect film, in eV", "rows": ["Zn 40 (3 O, was 4 O) 1.74 0.63 0.64", "In 8 (5 O) 1.83 0.28 0.21", "Zn 59 (4 O, was 5 O) 2.35 0.33 0.50", "O 97 (GaZn2) 2.77 -0.23 0.00", "O 84 (InGa2) 2.79 0.41 0.07", "O 76 (In2Zn2) 2.90 -0.13 0.17", "O 74 (InGaZn3, was InGaZn2) 2.91 -0.27 -0.10", "O 123 (In3Zn, was In2Zn2) 2.97 -0.43 0.22", "O 95 (InZn2) 3.05 -0.12 0.05", "O 106 (GaZn2) 3.20 -0.48 -0.13", "O 134 (InZn3) 3.27 -0.40 -0.22", "In 14 (6 O) 3.39 0.01 0.12", "O 158 (GaZn3) 3.43 0.05 -0.13", "Zn 36 (4 O) 3.46 -0.13 0.04", "O 149 (InZn3) 3.57 -0.12 0.07", "O 136 (InZn3) 3.73 -0.31 -0.02", "Zn 47 (4 O) 3.78 0.25 0.01", "Zn 48 (4 O) 3.93 -0.38 -0.07"]}, "initial-state_shifts_in_r²SCAN_of_the_cell's_89_O": {"mean_change_from_the_perfect_film_of_the_12_within_4_Å_eV": 0.02, "greatest_eV": {"here": 1.03, "at_the_same_sites_in_the_perfect_film": 0.83}, "number_over_+0.8_eV": {"here": 3, "at_the_same_sites_in_the_perfect_film": 2}}, "mean_seconds_for_one_hole_on_16_vCPUs,_with_the_last_two_starting_from_r²SCAN's_orbitals": {"the start in PBEsol": 310, "r²SCAN": 507, "LAK": 574, "HSE06": 2991}, "run_times": ["r²SCAN ground state, with core levels and field gradients, in VASP, 2 runs (161 to 162 atoms): 500 to 608 s each on 16 vCPUs (AMD EPYC, Intel Xeon).", "single points with a core hole in r²SCAN, then LAK, then HSE06, in VASP, 2 runs (161 atoms): 3,586 to 5,183 s each on 16 vCPUs (AMD EPYC).", "LAK ground state, with core levels and field gradients, in VASP (161 atoms): 511 s on 16 vCPUs (AMD EPYC).", "HSE06 ground state, with core levels and field gradients, in VASP (161 atoms): 2,653 s on 16 vCPUs (Intel Xeon)."]}